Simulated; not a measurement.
{"formula": "CuInHfS4", "space_group": "Imma", "property": "point defect", "of": {"defect": "In on Hf's site"}, "method": {"name": "DD-RSH-CAM supercell at one k-point, with the atoms held where r²SCAN left them after a search in PBEsol, and corrected for its size", "program": "VASP 6.6.1, with our DFT code for the band gap and the permittivities, and pydefect 0.10.1 for the correction"}, "notes": ["Charges from +1 to −1 were calculated, in a supercell of 56 atoms whose images lie 10.4 Å apart. There, at one mean-value k-point, away from Γ, VASP relaxed eight defect structures with PBEsol, and then, with r²SCAN, the best at each charge that the defect held. A relaxation stops, often at its first step in the second functional, once it is predicted to gain under 4 meV more in the first or 8 meV in the second, and that gain is counted. One that runs out of steps may have up to 50 meV left. The size correction (after Kumagai and Oba) uses a static permittivity of 16 to 31 by axis, from our DFT code's perturbation theory with r²SCAN. That functional gives this crystal a direct gap of only 0.54 eV, so the permittivity is a rough one, from a coarse k-mesh that avoids the points of high symmetry.", "Only the nearest neighbours are listed, so longer bonds may be left out.", "A shallow level's depth isn't the hybrid's own, since the model takes its mass and permittivity from the study in r²SCAN.", "The remaining notes are on the crystal's structure and ground state.", "r²SCAN puts Cu's and Ag's filled d levels too high, so such a compound's gap is typically 0.6 to 1.1 eV too narrow, and can close."], "caution": "Some of these results are doubtful; see the notes after them.", "values": {"host_band_gap_eV": 1.65, "stable_charges": [0, -1], "transition_levels": [{"charges": "0/-1", "above_valence_band_eV": 0.02, "below_conduction_band_eV": 1.63, "kind": "shallow acceptor"}]}, "structure": {"cell": {"a": 7.321, "b": 7.398, "c": 10.643}, "sites": [["Cu", "4e", 0, 0.25, 0.6203], ["In", "4a", 0, 0, 0], ["Hf", "4c", 0.25, 0.25, 0.25], ["S", "8h", 0, 0.0093, 0.2546], ["S", "8i", 0.2469, 0.25, 0.0085]], "relaxed_in": "r²SCAN", "starting_structure": "a calculated one from the Alexandria database"}, "ground_state": {"method": "r²SCAN", "program": "our DFT code", "energy_above_hull_meV_per_atom": 26, "magnetic_order": "none"}, "notes_on_the_results": {"notes": ["Those differ slightly, which adds to the error of any difference between the runs, and can by itself fail a check.", "VASP then ran DD-RSH-CAM on two of the defect's structures and on the perfect cell, with the atoms held. Those are the states that were stable in r²SCAN or might become so, and the hybrid hasn't tested any other charge. The valence-band top is the perfect cell's highest level, moved by r²SCAN's step from its k-point to the true top, and the gap of 1.7 eV is DD-RSH-CAM's by our DFT code. These values leave out spin–orbit coupling, which hardly changes the ground state's gap. DD-RSH-CAM's share of exact exchange falls from 100% at short range to 11% at long range, which is the inverse of the crystal's electronic permittivity, and is half way between at 0.4 Å. Where a band edge is made of d levels whose shell isn't full, DD-RSH-CAM's gap can be far too wide: by 1 to 3 eV in the monoxides from MnO to NiO (Liu et al., 2020, J. Phys.: Condens. Matter 32, 015502). In our tests it is 0.7 eV too wide in TiO₂, whose shell is empty, and in LiCoO₂, whose cobalt has no moment, it is 6.5 eV where HSE06 gives 4.2. In our tests DD-RSH-CAM gives Cu₂O its measured gap, but makes those of CuCl, CuBr and CuI 0.5 to 0.8 eV too wide.", "As the Fermi level rises through the gap, the defect's charge goes from 0 to −1. (0/−1) is shallow: no deeper state of its hole was found, and a hydrogen-like model with a calculated band mass of 0.61 free-electron masses binds it by roughly 0.018 eV. No positive state was found to be stable in the gap.", "Counting from the valence-band top, the study from r²SCAN's energies, in HSE06's gap of 1.3 eV, has (0/−1) shallow, about 0.018 eV from the valence-band top by a hydrogen-like model.", "At a charge of −1, it has 6 S at 2.60 to 2.64 Å, where Hf had 6 S at 2.56 Å.", "In DD-RSH-CAM some of the charge is in a band at a charge of 0, so that state is left out.", "These further numbers aren't settled. A state at a charge of 0 isn't counted, since some of the charge is in a band. If it is counted, then by DD-RSH-CAM's own states, at 0 and −1, (0/−1) lies 0.15 eV above the valence-band top. The energy of so spread a hole depends on the cell. At its one k-point, the perfect crystal's highest filled level lies 0.15 eV below the valence-band top, and the hole gains up to 0.19 eV by exchange with itself."], "on_the_method": {"known_error": "This sort of defect wasn't checked systematically, but donors' levels deeper than 0.1 eV were 0.4 eV from measured ones on average, and anion vacancies' 0.2 eV."}}, "run_times": {"this_property": ["Our DFT code, r²SCAN DFPT permittivity and Born charges with their ground state (14 atoms, 5×5×5 k-mesh, 7×7×7 k-mesh for the density and further k-points of its own for the field's response): 2.4 min on 16 vCPUs (Intel Xeon).", "Our DFT code, RPA@r²SCAN dielectric matrix at one q-point with its ground state (14 atoms, 4 k-points, 1,202 empty bands, 150 eV screening cutoff): 67 s on 16 vCPUs (Intel Xeon).", "Our DFT code, DD-RSH-CAM single point (14 atoms, 4×4×4 k-mesh): 2.6 min on 16 vCPUs (Intel Xeon).", "Our DFT code, r²SCAN single point (14 atoms, 45 k-points): 16 s on 4 vCPUs (Intel Xeon).", "Our DFT code, HSE06 single point (14 atoms, 4×4×4 k-mesh): 1.7 min on 16 vCPUs (Intel Xeon).", "Our DFT code, r²SCAN single point with band energies (14 atoms, 4×4×4 k-mesh, bands at 4 k-points): 14 s on 4 vCPUs (Intel Xeon).", "Our DFT code, r²SCAN DFPT permittivity and Born charges with their ground state (14 atoms, 3×3×3 k-mesh): 4.8 min on 16 vCPUs (Intel Xeon).", "Our DFT code, r²SCAN DFPT Γ-point phonons with their ground state (14 atoms, 3×3×3 k-mesh): 13 min on 16 vCPUs (Intel Xeon).", "pydefect, finite-size charge corrections, 9 runs: 2 to 3 s each on 4 vCPUs, summing to 24 s.", "Its runs, timed or not, include those on the perfect crystal, and the semilocal search for the defect's structures."]}}